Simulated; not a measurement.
{"formula": "La3BSe6", "space_group": "Cmc2_1", "property": "Bader charges", "method": {"name": "r²SCAN+rVV10, with Bader's analysis of the density", "program": "our DFT code", "known_error": "In our tests on over 100 crystals, our DFT code's and VASP's mean charges of an element differed by 0.01 e in the median, and by about 0.3 e at most, in perchlorates, where our DFT code's match a calculation with all the electrons."}, "notes": ["Sites are numbered by element in the order of the structure's list, and are given only where an element's atoms differ by 0.05 e or more.", "A Bader charge is not an oxidation state: in a salt it's usually smaller, and in an alloy it also counts how the atoms share the space.", "Our own script averages the atoms' charges, and gives any maximum of the density on a bond between two like atoms of a non-metal or metalloid to those atoms.", "The remaining notes are on the crystal's structure and ground state.", "The gap in r²SCAN+rVV10 is typically 20 to 30% too narrow, by our tests."], "values": {"mean_charges_e": {"La": 1.85, "B": 0.83, "Se": -1.06}, "charges_of_unlike_sites_e": {"Se1": -1.03, "Se2": -1.01, "Se3": -1.0, "Se4": -1.17}, "mean_basin_volumes_Å3": {"La": 22.3, "B": 7.3, "Se": 33.8}}, "structure": {"cell": {"a": 11.532, "b": 14.135, "c": 6.804}, "sites": [["La", "4a", 0, 0.1066, 0], ["La", "8b", 0.1825, 0.3983, 0.0835], ["B", "4a", 0, 0.3055, 0.6338], ["Se", "4a", 0, 0.2902, 0.3267], ["Se", "4a", 0, 0.4462, 0.7426], ["Se", "8b", 0.148, 0.2463, 0.7603], ["Se", "8b", 0.1601, 0.0258, 0.2945]], "relaxed_in": "r²SCAN+rVV10", "starting_structure": "a calculated one from the Alexandria database"}, "ground_state": {"method": "r²SCAN+rVV10", "program": "our DFT code", "energy_above_hull_meV_per_atom": 118, "magnetic_order": "none"}, "run_times": {"this_property": ["Our DFT code, r²SCAN+rVV10 single point with Bader charges (20 atoms, 80 k-points): 16 s on 16 vCPUs (AMD EPYC)."]}}